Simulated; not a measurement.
{"series": "cyclo[CH(O)CH2CH2CHCHCH2CH2CH]* → cyclo[CCH(O)CH2CH2CHCHCH2CH2]* + H*, on the clean faces of conductors", "what_changes": "the face", "about": "These values are gathered from the members' own records, and the series may have further members that aren't given here. A pair of members is compared in the methods that have both. The methods disagree on it if two put it in opposite orders, each by more than any stated margin, and it's otherwise too close to tell if one is within that margin. Signs are counted likewise. A percentage is null where the mean size is within the margin. Agreement between methods doesn't show that they're right.", "quantities": [{"quantity": "the reaction's energy, in eV", "methods_and_checks": ["Plane-wave PAW DFT. rev-vdW-DF2 made the structures and vibrations, from starts that learned potentials proposed, and r²SCAN+rVV10, optB88-vdW and RPBE are single points on those structures. optB88-vdW is close kin to rev-vdW-DF2, so their agreement shows little, and RPBE has no dispersion, so it binds large fragments too weakly. A star marks what is adsorbed. Each fragment is alone in its cell on a clean face, where a film that grows is crowded and rough. Energies are electronic, with no zero-point energy unless they say so. Against 9 binding energies of H, O and small molecules on Ru, Rh and Ir, derived from measurements, the mean absolute error was 0.33 eV (29% of the mean size) in rev-vdW-DF2, 0.49 (43%) in r²SCAN+rVV10, 0.33 (29%) in optB88-vdW and 0.29 (25%) in RPBE. In rev-vdW-DF2, all of them were too strong. RPBE's error is mostly that of NH₃ and two alkanes, which it binds too weakly or not at all. In rev-vdW-DF2, 7 differences between them of over 0.2 eV (0.61 on average) were 25% off, and 100% had the right sign. So rev-vdW-DF2 missed our pass mark (0.2 eV and 25%, with differences under 50% off and 85% right in sign). Trends between faces are barely tested. No measured case had a halogen, a precursor or a large ligand, or was on Mo or a compound."], "members": [{"member": "Ir(100)", "rev-vdW-DF2": -0.98, "r²SCAN+rVV10": -1.06, "optB88-vdW": -0.91, "RPBE": -0.83}, {"member": "Ir(111)", "rev-vdW-DF2": -0.53, "r²SCAN+rVV10": -0.65, "optB88-vdW": -0.41, "RPBE": -0.44}, {"member": "Rh(100)", "rev-vdW-DF2": -0.66, "r²SCAN+rVV10": -0.72, "optB88-vdW": -0.65, "RPBE": -0.57}], "agreement": {"margin": 0.05, "all methods but RPBE": {"on_each_member's_sign": {"agree": 3, "disagree": 0}, "on_each_pair's_order": {"agree": 3, "disagree": 0}}, "all methods": {"on_each_member's_sign": {"agree": 3, "disagree": 0}, "on_each_pair's_order": {"agree": 3, "disagree": 0}}, "r²SCAN+rVV10 against rev-vdW-DF2": {"on_each_member's_sign": {"agree": 3, "disagree": 0}, "on_each_pair's_order": {"agree": 3, "disagree": 0}, "mean_difference": -0.0867, "mean_absolute_difference_as_percent_of_the_mean_size": 12.0, "mean_absolute_difference_in_changes_between_members_as_percent_of_their_mean_size": 13.3}, "optB88-vdW against rev-vdW-DF2": {"on_each_member's_sign": {"agree": 3, "disagree": 0}, "on_each_pair's_order": {"agree": 3, "disagree": 0}, "mean_difference": 0.0667, "mean_absolute_difference_as_percent_of_the_mean_size": 9.2, "mean_absolute_difference_in_changes_between_members_as_percent_of_their_mean_size": 24.4}, "RPBE against rev-vdW-DF2": {"on_each_member's_sign": {"agree": 3, "disagree": 0}, "on_each_pair's_order": {"agree": 3, "disagree": 0}, "mean_difference": 0.11, "mean_absolute_difference_as_percent_of_the_mean_size": 15.2, "mean_absolute_difference_in_changes_between_members_as_percent_of_their_mean_size": 13.3}}}, {"quantity": "the barrier, as the rise from the reactants to the highest of them, the top and the products, in eV", "methods_and_checks": ["Plane-wave PAW DFT. rev-vdW-DF2 made the structures and vibrations, from starts that learned potentials proposed, and r²SCAN+rVV10, optB88-vdW and RPBE are single points on those structures. optB88-vdW is close kin to rev-vdW-DF2, so their agreement shows little, and RPBE has no dispersion, so it binds large fragments too weakly. A star marks what is adsorbed. Each fragment is alone in its cell on a clean face, where a film that grows is crowded and rough. Energies are electronic, with no zero-point energy unless they say so. Against 15 barriers of small molecules on Ru, Rh, Ir and NiAl, derived from measurements (three are those of functionals that match molecular beams, one of them RPBE), the mean absolute error was 0.41 eV (46% of the mean size) in rev-vdW-DF2, 0.50 (55%) in r²SCAN+rVV10, 0.35 (39%) in optB88-vdW and 0.16 (18%) in RPBE. On average rev-vdW-DF2 put the 7 from the gas 0.56 eV (77%) too low, the 5 splittings on the surface 0.29 eV (31%) too low and the 3 recombinations 0.28 eV (22%) too high. In rev-vdW-DF2, 29 differences between them of over 0.2 eV (0.87 on average) were 58% off, and 86% had the right sign. So rev-vdW-DF2 missed our pass mark (0.2 eV and 25%, with differences under 50% off and 85% right in sign). RPBE met it. Trends between faces are barely tested. No measured case had a halogen, a precursor or a large ligand, or was on Mo or a silicide."], "members": [{"member": "Ir(100)", "note": "In DFT a rough band between a minimum of the reactants and one of the products showed no saddle above both, so the top is the highest minimum on it.", "rev-vdW-DF2": 0.02, "r²SCAN+rVV10": 0.0, "optB88-vdW": 0.06, "RPBE": 0.03}, {"member": "Ir(111)", "rev-vdW-DF2": 0.22, "r²SCAN+rVV10": 0.18, "optB88-vdW": 0.27, "RPBE": 0.28}, {"member": "Rh(100)", "rev-vdW-DF2": 0.07, "r²SCAN+rVV10": 0.07, "optB88-vdW": 0.1, "RPBE": 0.12}], "agreement": {"margin": 0.05, "all methods but RPBE": {"on_each_member's_sign": {"agree": 2, "disagree": 0, "too_close_to_tell": 1}, "on_each_pair's_order": {"agree": 2, "disagree": 0, "too_close_to_tell": 1}}, "all methods": {"on_each_member's_sign": {"agree": 2, "disagree": 0, "too_close_to_tell": 1}, "on_each_pair's_order": {"agree": 2, "disagree": 0, "too_close_to_tell": 1}}, "r²SCAN+rVV10 against rev-vdW-DF2": {"on_each_member's_sign": {"agree": 2, "disagree": 0, "too_close_to_tell": 1}, "on_each_pair's_order": {"agree": 2, "disagree": 0, "too_close_to_tell": 1}, "mean_difference": -0.02, "mean_absolute_difference_as_percent_of_the_mean_size": 19.4, "mean_absolute_difference_in_changes_between_members_as_percent_of_their_mean_size": 20.0}, "optB88-vdW against rev-vdW-DF2": {"on_each_member's_sign": {"agree": 2, "disagree": 0, "too_close_to_tell": 1}, "on_each_pair's_order": {"agree": 2, "disagree": 0, "too_close_to_tell": 1}, "mean_difference": 0.04, "mean_absolute_difference_as_percent_of_the_mean_size": 38.7, "mean_absolute_difference_in_changes_between_members_as_percent_of_their_mean_size": 10.0}, "RPBE against rev-vdW-DF2": {"on_each_member's_sign": {"agree": 2, "disagree": 0, "too_close_to_tell": 1}, "on_each_pair's_order": {"agree": 2, "disagree": 0, "too_close_to_tell": 1}, "mean_difference": 0.04, "mean_absolute_difference_as_percent_of_the_mean_size": 38.7, "mean_absolute_difference_in_changes_between_members_as_percent_of_their_mean_size": 25.0}}}]}